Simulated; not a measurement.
{"formula": "Fe2NiIr6", "space_group": "P4_2/mnm", "property": "orbital make-up of the electronic states", "method": {"name": "r²SCAN, with Löwdin's projections of the states", "program": "our DFT code", "known_error": "In our tests on 61 crystals, our DFT code and VASP agreed within 0.05 eV on a centre and 1 point on a share nine times in ten, but another choice of orbitals often changes a share by 10 to 60% of itself, and typically moves a centre by 0.1 eV, or by 0.3 for an early metal's d and 0.7 for a metal's p."}, "notes": ["Our DFT code projects the states on free atoms' orbitals, made orthogonal by Löwdin's method, and our own script averages over energy, so counts and shares are approximate.", "A shell's centre is the mean energy of the middle 80% of its filled states, over all its element's atoms, and its marks are the means around their 10% and 90% points. Its count includes its share of the bonds, so a formally empty shell has one too.", "Energies are from the Fermi level, and states are counted down to −12 eV. A shell may have gaps between its marks, so its centre is a mean and needn't be a level. Weight in a distant band can pull a mark far out, and the centre too.", "Densities of states are of both spins, and are converged to about 5%, except beside narrow peaks and in dips. Those at the Fermi level are averaged over about 0.1 eV, so beside a steep edge they take in its tail.", "The rest of the states lies in shells that aren't named, such as most elements' outer s, or in no orbital, as between the atoms. Most metals' empty p shells aren't projected on, so their neighbours' counts and shares take in part of that weight.", "These states are calculated without spin–orbit coupling, which would split Ir 5d.", "The remaining notes are on the crystal's structure and ground state.", "r²SCAN puts the magnetic metals Cr, Fe and Co too low in energy beside many of their compounds, so one that has been made can seem unstable, most of all where that element is among its competing phases.", "r²SCAN can give a metal moments that are too large, or that the real one lacks, and can choose the wrong order."], "values": {"filled_shells": {"Fe 3d": {"electrons_per_atom": 6.5, "centre_eV": -3.56, "lower_mark_eV": -5.9, "upper_mark_eV": -1.0}, "Ni 3d": {"electrons_per_atom": 8.7, "centre_eV": -2.32, "lower_mark_eV": -4.5, "upper_mark_eV": -0.9}, "Ir 5d": {"electrons_per_atom": 7.9, "centre_eV": -3.71, "lower_mark_eV": -6.5, "upper_mark_eV": -0.8}}, "states_at_the_fermi_level_per_eV_per_atom": 0.79, "mean_states_per_eV_per_atom_in_ranges_from_the_fermi_level": {"−1.5 to 0 eV": 1.05, "−0.3 to 0 eV": 0.86, "0 to 0.3 eV": 0.77, "0 to 1.5 eV": 1.05}, "shares_at_the_fermi_level_percent": {"Ir 5d": 67, "Fe 3d": 16, "Ni 3d": 8, "the rest": 9}, "states_at_the_fermi_level_per_eV_per_atom_of_its_element": {"Fe 3d": 0.57, "Ni 3d": 0.57, "Ir 5d": 0.8}}, "structure": {"cell": {"a": 7.946, "c": 3.827}, "sites": [["Fe", "4f", 0.33, 0.33, 0], ["Ni", "2a", 0, 0, 0], ["Ir", "4g", 0.3399, 0.6601, 0], ["Ir", "8i", 0.0062, 0.6697, 0]], "relaxed_in": "r²SCAN", "starting_structure": "a calculated one from the Alexandria database"}, "ground_state": {"method": "r²SCAN", "program": "our DFT code", "energy_above_hull_meV_per_atom": 50, "magnetic_order": "antiferromagnetic"}, "notes_on_the_results": {"notes": ["Within 1.5 eV of the Fermi level the density of states, per eV and atom and averaged over about 0.1 eV, is highest (1.38) at the lower end of that range. Within 1.5 eV of the Fermi level it is lowest (0.74) at +0.15 eV."]}, "run_times": {"this_property": ["Our DFT code, r²SCAN single point with density of states (18 atoms, 225 k-points, 1,377-point k-mesh for the density of states, spin-polarised): 5.1 min on 16 vCPUs (Intel Xeon)."]}}